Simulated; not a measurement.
{"fragment": "Ta(NH2)Cp(CO)", "formula": "TaC6H7NO", "abbreviations": {"Cp": "cyclopentadienyl, C5H5"}, "face": "ε-TaN(10-11)", "about": "Part of a network of reactions for the thermal atomic layer deposition of TaN on itself. The slab was cut from the crystal at rev-vdW-DF2's lattice (a = 5.210, c = 2.913 Å), and is 9.2 Å thick, with its lowest 58% of atoms held and N outermost. In rev-vdW-DF2 it had the lowest surface energy of 12 endings with the film's own formula, of 4 low-index faces that aren't polar, each in its smallest cell. In rev-vdW-DF2's tests of this slab with Cl, CO and an adatom, a finer k-mesh than the energies' moved an energy of adsorption by up to 0.02 eV (0.7%), a wider cell (where the site was the same) by 0.006 eV (0.3%), and more held layers by 0.03 eV (1.1%), where the percentages are of those energies' mean size. Vibrations are taken on a rigid slab, so by the reduced mass the stretch of a bond to one of its N, other than H's, can be a quarter or more too low. The film is taken to be this form of the crystal, though it may grow in another, or be amorphous.", "method": "Plane-wave PAW DFT. rev-vdW-DF2 made the structures and vibrations, from starts that learned potentials proposed, and r²SCAN+rVV10, optB88-vdW and RPBE are single points on those structures. optB88-vdW is close kin to rev-vdW-DF2, so their agreement shows little, and RPBE has no dispersion, so it binds large fragments too weakly. A star marks what is adsorbed. Each fragment is alone in its cell on a clean face, where a film that grows is crowded and rough. Energies are electronic, with no zero-point energy unless they say so. The slab is Ta48N48, with its lowest 56 atoms held, in a cell of 1.12 nm² by 27.5 Å, with a dipole correction. Its k-mesh is 2×2 shifted for structures and 3×3 shifted for energies, which are extrapolated from a Gaussian smearing of 0.2 eV. Each energy had a search for lower electronic states. rev-vdW-DF2's also tested for a magnet, and the other methods have spin only where it found one. Free molecules and solids were relaxed in rev-vdW-DF2 too, in cells and meshes of their own, and each method has one cutoff for them and the slab. Atoms count as bonded within 1.22 times the sum of their covalent radii plus 0.1 Å, and hollows of different stacking aren't told apart. Wavenumbers are with the slab held still, so by the reduced mass the stretch of a bond to one of its atoms is too low, by up to about half where that atom is much the lighter.", "search": "The learned potential PET-MAD relaxed 112 starts, which were made by docking it at random sites. It then tried 96 changes to the lowest. Another learned potential relaxed 144 more starts. DFT relaxed 5 of the proposed structures.", "known_errors": ["Against 9 binding energies of H, O and small molecules on Ru, Rh and Ir, derived from measurements, the mean absolute error was 0.33 eV (29% of the mean size) in rev-vdW-DF2, 0.49 (43%) in r²SCAN+rVV10, 0.33 (29%) in optB88-vdW and 0.29 (25%) in RPBE. In rev-vdW-DF2, all of them were too strong. RPBE's error is mostly that of NH₃ and two alkanes, which it binds too weakly or not at all. In rev-vdW-DF2, 7 differences between them of over 0.2 eV (0.61 on average) were 25% off, and 100% had the right sign. So rev-vdW-DF2 missed our pass mark (0.2 eV and 25%, with differences under 50% off and 85% right in sign). Trends between faces are barely tested. No measured case had a halogen, a precursor or a large ligand, or was on Mo or a compound.", "In all 26 whole reactions that were checked against tabulated enthalpies (of metal halides, carbonyls and RuO₄), all four methods put the way from the gaseous precursor to the film too far uphill, by a mean 1.6 to 1.9 eV a molecule (47% to 57% of the mean size). Their spread doesn't show this error, and how it's shared among the steps is unknown.", "A random 75 early fragments were searched again, about three times as hard and from another seed. In rev-vdW-DF2 that found a state over 0.1 eV lower (3% of a mean formation energy) in 6 of them, by at most 0.8 eV. The larger ones among them had had about 50 to 65 starts on PET-MAD, where later ones have 112."], "first_starts_that_became_something_else_on_PET-MAD": {"TaCp(CO)* + NH2*": 5, "TaH(cyclo[CCHCHCHCH])(NH2)(CO)*": 4, "TaO(NH2)CpC*": 2}, "formation_energy_eV": {"reaction": "Ta(solid) + 6 CH4(g) + H2O(g) + NH3(g) → Ta(NH2)Cp(CO)* + 11 H2(g)", "rev-vdW-DF2": 2.35, "r²SCAN+rVV10": 2.87, "optB88-vdW": 2.15, "RPBE": 4.97, "range": "2.82 eV, 91% of their mean size (0.72 eV without RPBE)", "signs": "agree"}, "in_rev-vdW-DF2": {"bonded": "Ta to 2 N and 4 Ta; C to 2 Ta; O to 1 Ta; N to 1 Ta", "bonds_to_the_slab_Å": {"Ta1–N(s)": [2.09, 2.3], "Ta1–Ta(s)": [2.9, 3.26, 3.29, 3.56], "C12–Ta(s)": [2.23, 2.29], "O13–Ta(s)": [2.05], "N14–Ta(s)": [2.16]}, "own_bonds_Å": {"Ta1–C2": 2.43, "Ta1–C4": 2.44, "C2–C4": 1.43, "Ta1–C6": 2.46, "C4–C6": 1.41, "Ta1–C8": 2.45, "C6–C8": 1.43, "Ta1–C10": 2.45, "C2–C10": 1.42, "C8–C10": 1.42, "Ta1–C12": 2.08, "C12–O13": 1.35, "Ta1–N14": 2.21}, "bader_charge_e": -0.5, "bader_charges_e": {"Ta1": 1.91, "C2": -0.14, "C4": -0.13, "C6": -0.12, "C8": -0.17, "C10": -0.12, "C12": -0.36, "O13": -1.1, "N14": -1.27}, "work_function_eV": {"clean": 4.28, "with_it": 3.69}, "d_band_centre_of_the_bonded_atoms_when_clean_eV": 0.92, "largest_move_of_a_slab_atom_Å": 0.12, "wavenumbers_cm-1": "65 78 80 123 129 163 183 185 280 286 299 354 453 459 465 491 554 595 599 658 756 788 806 819 830 831 836 902 907 1002 1010 1055 1062 1121 1132 1251 1362 1363 1423 1435 1492 3121 3135 3144 3148 3163 3337 3409", "poses_and_their_eV_above_it_on_the_structures_mesh": [["Ta to 2 N and 4 Ta; C to 2 Ta; O to 1 Ta; N to 1 Ta", 0.0], ["Ta to 1 N and 3 Ta; C to 2 Ta; O to 1 Ta; N to 1 Ta", 0.53]], "structure_Å": "Ta1 0.00 0.00 1.27; C2 -1.72 -0.48 2.92; H3 -2.75 -0.40 2.60; C4 -0.94 0.60 3.44; H5 -1.29 1.62 3.58; C6 0.36 0.11 3.71; H7 1.18 0.69 4.10; C8 0.40 -1.27 3.33; H9 1.26 -1.93 3.40; C10 -0.89 -1.63 2.87; H11 -1.18 -2.61 2.51; C12 -1.49 1.34 0.74; O13 -2.57 1.91 1.31; N14 2.10 0.64 1.55; H15 2.29 1.61 1.79; H16 2.61 0.06 2.22; Ta(s) -1.41 0.22 -1.25; Ta(s) 0.51 2.81 -0.85; Ta(s) 0.61 -2.40 -0.90; N(s) 0.63 0.75 -0.82; Ta(s) 2.75 0.20 -0.46; N(s) -0.89 -1.42 0.03; Ta(s) -2.56 2.86 -0.50"}, "run_times": ["a search for a fragment's poses with the learned potential PET-MAD (112 atoms): 1,338 s on 16 vCPUs (Intel Xeon).", "relaxations with a learned potential, and not DFT (112 atoms): 19 s on one shared H100.", "rev-vdW-DF2 relaxation of a slab, 6 runs (96 to 112 atoms): 72 to 3,652 s each on 16 vCPUs (AMD EPYC, Intel Xeon).", "rev-vdW-DF2 single point on a slab, with a search for lower electronic states, 3 runs (96 to 112 atoms): 88 to 842 s each on 16 vCPUs (AMD EPYC, Intel Xeon).", "r²SCAN+rVV10 single point on a slab, with a search for lower electronic states, 2 runs (96 to 112 atoms): 280 to 352 s each on 16 vCPUs (AMD EPYC).", "optB88-vdW single point on a slab, with a search for lower electronic states, 2 runs (96 to 112 atoms): 127 to 481 s each on 16 vCPUs (Intel Xeon).", "RPBE single point on a slab, with a search for lower electronic states, 2 runs (96 to 112 atoms): 103 to 120 s each on 16 vCPUs (AMD EPYC, Intel Xeon).", "rev-vdW-DF2 force constants of an adsorbate by finite differences in the DFT code, 3 runs (112 atoms): 1,350 to 1,858 s each on 16 vCPUs (AMD EPYC, Intel Xeon)."]}